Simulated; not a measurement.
{"fragment": "CH2CHCCH2", "formula": "C4H5", "face": "Mo(110)", "about": "Part of a network of reactions for the thermal atomic layer deposition of Mo on itself. The slab was cut from the crystal at rev-vdW-DF2's lattice (a = 3.149 Å), and is 6.7 Å thick, with its lowest 50% of atoms held. In rev-vdW-DF2's tests of this slab with Cl, CO and an adatom, a finer k-mesh than the energies' moved an energy of adsorption by up to 0.03 eV (1.5%), a wider cell (where the site was the same) by 0.02 eV (0.8%), and more held layers by 0.02 eV (0.9%), where the percentages are of those energies' mean size. ", "method": "Plane-wave PAW DFT. rev-vdW-DF2 made the structures and vibrations, from starts that learned potentials proposed, and r²SCAN+rVV10, optB88-vdW and RPBE are single points on those structures. optB88-vdW is close kin to rev-vdW-DF2, so their agreement shows little, and RPBE has no dispersion, so it binds large fragments too weakly. A star marks what is adsorbed. Each fragment is alone in its cell on a clean face, where a film that grows is crowded and rough. Energies are electronic, with no zero-point energy unless they say so. The slab is Mo64, with its lowest 32 atoms held, in a cell of 1.12 nm² by 22.5 Å, with a dipole correction. Its k-mesh is 2×2 shifted for structures and 3×3 for energies, which are extrapolated from a Gaussian smearing of 0.2 eV. Each energy had a search for lower electronic states. rev-vdW-DF2's also tested for a magnet, and the other methods have spin only where it found one. Free molecules and solids were relaxed in rev-vdW-DF2 too, in cells and meshes of their own, and each method has one cutoff for them and the slab. Atoms count as bonded within 1.22 times the sum of their covalent radii plus 0.1 Å, and hollows of different stacking aren't told apart. Wavenumbers are with the slab held still, so by the reduced mass the stretch of a bond to one of its atoms is too low, by up to about half where that atom is much the lighter.", "search": "The learned potential PET-MAD relaxed 112 starts, which were made by docking it at random sites. It then tried 64 changes to the lowest. Another learned potential relaxed 144 more starts. DFT relaxed 5 of the proposed structures.", "known_errors": ["Against 9 binding energies of H, O and small molecules on Ru, Rh and Ir, derived from measurements, the mean absolute error was 0.33 eV (29% of the mean size) in rev-vdW-DF2, 0.49 (43%) in r²SCAN+rVV10, 0.33 (29%) in optB88-vdW and 0.29 (25%) in RPBE. In rev-vdW-DF2, all of them were too strong. RPBE's error is mostly that of NH₃ and two alkanes, which it binds too weakly or not at all. In rev-vdW-DF2, 7 differences between them of over 0.2 eV (0.61 on average) were 25% off, and 100% had the right sign. So rev-vdW-DF2 missed our pass mark (0.2 eV and 25%, with differences under 50% off and 85% right in sign). Trends between faces are barely tested. No measured case had a halogen, a precursor or a large ligand, or was on Mo or a compound.", "A random 75 early fragments were searched again, about three times as hard and from another seed. In rev-vdW-DF2 that found a state over 0.1 eV lower (3% of a mean formation energy) in 6 of them, by at most 0.8 eV. The larger ones among them had had about 50 to 65 starts on PET-MAD, where later ones have 112."], "first_starts_that_became_something_else_on_PET-MAD": {"CH2CHCCH* + H*": 1, "CH2CHCC* + 2 H*": 1}, "formation_energy_eV": {"reaction": "4 CH4(g) → CH2CHCCH2* + 5.5 H2(g)", "rev-vdW-DF2": 2.02, "r²SCAN+rVV10": 2.28, "optB88-vdW": 2.15, "RPBE": 3.62, "range": "1.60 eV, 64% of their mean size (0.26 eV without RPBE)", "signs": "agree"}, "in_rev-vdW-DF2": {"bonded": "C to 2 Mo; C to 3 Mo (×2); C to 1 Mo; H to 1 Mo", "bonds_to_the_slab_Å": {"C1–Mo(s)": [2.23, 2.52], "C4–Mo(s)": [2.13, 2.35, 2.61], "C5–Mo(s)": [2.23], "C7–Mo(s)": [2.37, 2.44, 2.47], "H9–Mo(s)": [2.05]}, "own_bonds_Å": {"C1–H2": 1.11, "C1–H3": 1.13, "C1–C4": 1.48, "C4–C5": 1.42, "C5–H6": 1.1, "C5–C7": 1.48, "C7–H8": 1.11, "C7–H9": 1.16}, "bader_charge_e": -1.34, "bader_charges_e": {"C1": -0.36, "H2": 0.04, "H3": -0.02, "C4": -0.47, "C5": -0.15, "H6": 0.04, "C7": -0.42, "H8": 0.03, "H9": -0.03}, "work_function_eV": {"clean": 4.84, "with_it": 4.4}, "d_band_centre_of_the_bonded_atoms_when_clean_eV": -0.21, "largest_move_of_a_slab_atom_Å": 0.12, "wavenumbers_cm-1": "185 222 245 319 353 400 436 464 496 516 651 774 880 934 982 1012 1076 1117 1191 1315 1333 1356 2365 2608 2869 2911 3012", "poses_and_their_eV_above_it_on_the_structures_mesh": [["C to 2 Mo; C to 3 Mo (×2); C to 1 Mo; H to 1 Mo", 0.0], ["C to 3 Mo (×2); H to 1 Mo (×2); C to 2 Mo; C to 1 Mo", 0.03], ["C to 3 Mo; H to 1 Mo; C to 2 Mo (×3)", 0.27], ["C to 2 Mo (×2); H to 1 Mo (×2); C to 1 Mo; C to 3 Mo", 0.45]], "structure_Å": "C1 0.00 0.00 1.93; H2 0.53 0.55 2.73; H3 -1.10 0.10 2.17; C4 0.38 -1.40 1.65; C5 1.43 -2.17 2.23; H6 2.09 -1.79 3.02; C7 1.55 -3.59 1.81; H8 2.33 -4.14 2.38; H9 0.55 -4.13 2.00; Mo(s) -1.63 0.61 0.11; Mo(s) 1.08 0.54 0.05; Mo(s) -0.81 -2.03 0.00; Mo(s) 2.01 -2.04 0.08; Mo(s) 0.19 -4.56 0.03; Mo(s) 2.94 -4.59 0.04"}, "run_times": ["a search for a fragment's poses with the learned potential PET-MAD (73 atoms): 407 s on 16 vCPUs (AMD EPYC).", "relaxations with a learned potential, and not DFT (73 atoms): 15 s on one shared H100.", "rev-vdW-DF2 relaxation of a slab, 6 runs (64 to 73 atoms): 29 to 162 s each on 16 vCPUs (AMD EPYC).", "rev-vdW-DF2 single point on a slab, with a search for lower electronic states, 3 runs (64 to 73 atoms): 19 to 394 s each on 16 vCPUs (AMD EPYC).", "r²SCAN+rVV10 single point on a slab, with a search for lower electronic states, 2 runs (64 to 73 atoms): 123 to 200 s each on 16 vCPUs (AMD EPYC).", "optB88-vdW single point on a slab, with a search for lower electronic states, 2 runs (64 to 73 atoms): 37 to 72 s each on 16 vCPUs (AMD EPYC).", "RPBE single point on a slab, with a search for lower electronic states, 2 runs (64 to 73 atoms): 32 to 66 s each on 16 vCPUs (AMD EPYC).", "rev-vdW-DF2 force constants of an adsorbate by finite differences in the DFT code, 2 runs (73 atoms): 533 to 583 s each on 16 vCPUs (AMD EPYC)."]}